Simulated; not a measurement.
{"formula": "RhZnGa4", "space_group": "I4/mcm", "property": "optical response and colour of a metal", "method": {"name": "r²SCAN", "program": "dft", "known_error": "In our tests on 21 metals, its reflectance near 633 nm missed the measured one by 4 percentage points in the median, but by 19 to 28 in copper, TiN and AuAl₂, and in an earlier test by 38 in VN."}, "notes": ["The spectrum is that of independent particles, without local fields or spin–orbit coupling. The free electrons' damping isn't calculated, but taken as 0.1 eV. The transitions between bands are smeared by 0.1 eV, and their lifetimes, which would smooth peaks and dips, are left out.", "A reflectance is a flat surface's at normal incidence, and the colour is that of its mirror reflection in daylight. They and ε are means over polarisations. The film is free-standing and has that mean ε, and the sunlight is AM1.5G. The sphere is far smaller than the wavelength, and a value for a range is a mean over photon energy. The dip is the lowest clear local minimum from 390 to 750 nm, and its place is only rough.", "The lowest plasmon is taken as the first energy at which ε₁ rises through zero with an ε₂ under 2, or under 5 if that zero is sharp. The strongest peak of energy loss can lie far higher. Over 8 eV ε₁ often grazes zero, so the plasmon can be many eV wide, and another zero could have counted. Its energy hasn't been tested against measurement."], "structure": {"cell": {"a": 6.274, "c": 9.888}, "sites": [["Rh", "4a", 0, 0, 0.25], ["Zn", "4c", 0, 0, 0], ["Ga", "16l", 0.1509, 0.6509, 0.1401]], "relaxed_in": "r²SCAN", "starting_structure": "a calculated one from the Alexandria database"}, "values": {"unscreened_plasma_energy_of_free_electrons_eV": 5.19, "least_unscreened_plasma_energy_over_polarisations_eV": 5.03, "polarisation_of_plasmon_and_onset": "none, as they are those of the mean ε", "lowest_plasmon_eV": 14.74, "interband_onset_eV": null, "reflectance_percent": {"450 nm": 55, "550 nm": 53, "633 nm": 56, "650 nm": 59}, "permittivity_at_633_nm": {"ε1": -4.4, "ε2": 16}, "dip_in_reflectance": {"wavelength_nm": 480, "reflectance_percent": 51}, "interband_ε2": {"0.5 eV": 76, "0.75 eV": 67, "1 eV": 58, "1.25 eV": 27, "1.5 eV": 22, "2 eV": 16, "3 eV": 19, "5 eV": 7.9}, "plasmonic_quality_−ε1/ε2_at_633_nm": 0.28, "colour_CIELAB": {"L*": 78, "a*": 2, "b*": -1, "C*": 3}, "sunlight_absorbed_by_an_opaque_piece_percent": 35, "daylight_through_a_10_nm_film_percent": 24, "width_of_hyperbolic_range_eV": 0.0, "absorption_of_a_small_sphere_in_water_um2_per_um3": {"400 to 700 nm": 14, "700 to 1350 nm": 4.3}, "mean_interband_ε2_from_800_to_2500_nm": 49}, "ground_state": {"method": "r²SCAN", "program": "dft", "energy_above_hull_meV_per_atom": 29, "magnetic_order": "none"}, "notes_on_the_results": {"notes": ["The free electrons' plasma energy is 5.19 eV (5.0 across c and 5.5 along c). The mean ε₁ first rises through zero at 2.16 eV, but with an ε₂ of 17 that is too damped to count as a plasmon. The lowest zero that is sharp, or has little loss, is the plasmon at 14.74 eV.", "Up to 8 eV, the mean ε₂ of the transitions between bands has a local peak of 21 at 2.8 eV. It is already over 1 at 0.3 eV, the lowest energy that is looked at, so no onset is given. A clear window, in which it stays under 1 just above the plasmon, is looked for only where the plasmon lies under 5 eV.", "At 633 nm, depending on the polarisation, it reflects 54% across c and 60% along c, a contrast of 6 points.", "The absorption of a small sphere of it in water has no strong, clear peak between 0.5 and 5 eV, but rises to 64 μm² per μm³ by 5 eV. The sphere's plasmon needs ε₁ near −3.5 and a small ε₂.", "From 2.44 eV to 2.82 eV, ε₁ is negative for one polarisation and positive for another. But to count as hyperbolic it has to be larger in size than ε₂ in both, and no such range is 0.05 eV wide. Within that stretch it comes nearest at 2.67 eV, where ε is 3.1 + 20i across c and −3.2 + 21i along c."]}, "run_times": {"this_property": ["r²SCAN single point with independent-particle optics (12 atoms, 7×7×7 k-mesh, 152 bands, k·p interpolation between the k-points): 2.0 min on 4 vCPUs (AMD EPYC)."]}}